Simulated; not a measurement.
{"step": "Al(C2H5)Cl2* → AlCl2* + C2H5*", "face": "θ-CuAl₂(101)", "about": "Part of a network of reactions for the thermal atomic layer deposition of CuAl2 on itself. The slab was cut from the crystal at rev-vdW-DF2's lattice (a = 6.044, c = 4.870 Å), and is 6.3 Å thick, with its lowest 42% of atoms held and Al and Cu outermost. In rev-vdW-DF2 its surface energy is 20% above that of the lowest face that was tried, (001), at chemical potentials midway between those of the film's equilibria with its two neighbouring solids. In rev-vdW-DF2's tests of this slab with Cl, CO and an adatom, a finer k-mesh than the energies' moved an energy of adsorption by up to 0.03 eV (2.5%), a wider cell (where the site was the same) by 0.01 eV (1.1%), and more held layers by 0.11 eV (10.4%), where the percentages are of those energies' mean size. By rev-vdW-DF2's static energies this ending would take up more Al even at the film's Al-poor limit, so a lone fragment here binds to a face that would probably be partly covered. The film is taken to be this form of the crystal, though it may grow in another, or be amorphous.", "method": "Plane-wave PAW DFT in our DFT code. rev-vdW-DF2 made the structures and vibrations, from starts that learned potentials proposed, and r²SCAN+rVV10, optB88-vdW and RPBE are single points on those structures. optB88-vdW is close kin to rev-vdW-DF2, so their agreement shows little, and RPBE has no dispersion, so it binds large fragments too weakly. A star marks what is adsorbed. Each fragment is alone in its cell on a clean face, where a film that grows is crowded and rough. Energies are electronic, with no zero-point energy unless they say so. The slab is Al48Cu24, with its lowest 30 atoms held, in a cell of 1.41 nm² by 25 Å, with a dipole correction. Its k-mesh is 2×2 shifted for structures and 3×3 shifted for energies, which are extrapolated from a Gaussian smearing of 0.2 eV. Each energy had a search for lower electronic states. rev-vdW-DF2's also tested for a magnet, and the other methods have spin only where it found one. Wavenumbers are with the slab held still, so by the reduced mass the stretch of a bond to one of its atoms is too low, by up to about half where that atom is much the lighter. Reactants and products are each at their lowest found, and apart, from runs that aren't among those timed here. Free molecules and solids were relaxed in rev-vdW-DF2 too, in cells and meshes of their own, and each method has one cutoff for them and the slab. Atoms count as bonded within 1.22 times the sum of their covalent radii plus 0.1 Å, and hollows of different stacking aren't told apart.", "search": "The learned potential PET-MAD began 18 scans and 40 guesses with the bonds half made, and refined the lowest, which it also tried at 24 other places. Another learned potential climbed from 32 copies of the lowest tops. DFT tried 2 of the lowest paths, and a lower one may exist. Moves between sites and conformers are taken to be faster than the step. One calculator jumped between all these structures, which is the likely cause of any warning on its trajectory's energy.", "known_errors": ["Against 15 barriers of small molecules on Ru, Rh, Ir and NiAl, derived from measurements (three are those of functionals that match molecular beams, one of them RPBE), the mean absolute error was 0.41 eV (46% of the mean size) in rev-vdW-DF2, 0.50 (55%) in r²SCAN+rVV10, 0.35 (39%) in optB88-vdW and 0.16 (18%) in RPBE. On average rev-vdW-DF2 put the 7 from the gas 0.56 eV (77%) too low, the 5 splittings on the surface 0.29 eV (31%) too low and the 3 recombinations 0.28 eV (22%) too high. In rev-vdW-DF2, 29 differences between them of over 0.2 eV (0.87 on average) were 58% off, and 86% had the right sign. So rev-vdW-DF2 missed our pass mark (0.2 eV and 25%, with differences under 50% off and 85% right in sign). RPBE met it. Trends between faces are barely tested. No measured case had a halogen, a precursor or a large ligand, or was on Mo or a silicide.", "In all 26 whole reactions that were checked against tabulated enthalpies (of metal halides, carbonyls and RuO₄), all four methods put the way from the gaseous precursor to the film too far uphill, by a mean 1.6 to 1.9 eV a molecule (47% to 57% of the mean size). Their spread doesn't show this error, and how it's shared among the steps is unknown.", "A random 162 steps were searched again on PET-MAD alone, about three times as hard and from another seed. In rev-vdW-DF2 its top was over 0.1 eV lower (about 14% of a typical barrier) in 24, and that much higher in 11. Only 10 of the lower ones were converged saddles that lead to the products, and those were at most 0.5 eV lower.", "As a test of the program alone, VASP made r²SCAN+rVV10 single points on the same structures for 1099 steps of smaller fragments without spin. Its barriers differed from our DFT code's by a mean 0.004 eV (0.6% of their mean size), and by at most 0.03."], "outcome": "The top is a saddle that was converged on DFT's forces, with a negative curvature along its mode. DFT relaxations from its two sides gave the structures before and after it. Those could stop at 0.05 eV/Å, so either may be a shelf and no true minimum.", "top_above_the_reactants_eV": {"optB88-vdW": 0.87, "RPBE": 0.86}, "top_above_the_free_molecule_eV": {"r²SCAN+rVV10": -0.91, "optB88-vdW": -0.67, "RPBE": 0.32, "signs": "differ, but only by RPBE's"}, "reaction_energy_eV": {"rev-vdW-DF2": 0.21, "r²SCAN+rVV10": 0.16, "optB88-vdW": 0.23, "RPBE": 0.1, "range": "0.13 eV, 74% of their mean size (0.07 eV without RPBE)", "signs": "agree"}, "rates": {"about": "By transition-state theory, at kT/h over the highest in free energy of the top and the two sides, with no tunnelling, diffusion or count of equivalent paths. Where two fragments meet, a constant is per site, and is to be multiplied by both coverages. The adsorbate's atoms vibrate harmonically on a rigid slab, with imaginary modes and those under 50 cm⁻¹ raised to that, which understates the entropy of what is loosely bound.", "°C": [200, 300, 400], "forward": {"rev-vdW-DF2_zero_point_change_to_the_top_eV": -0.04, "rev-vdW-DF2_prefactor_over_the_top_at_300_°C_per_s": "3.0e+12", "log10_rate_constant_per_s": {"rev-vdW-DF2": [4.3, 5.7, 6.8], "r²SCAN+rVV10": [4.2, 5.7, 6.7], "optB88-vdW": [3.6, 5.2, 6.3], "RPBE": [3.7, 5.3, 6.4], "range": [0.7, 0.5, 0.5], "range_without_RPBE": [0.7, 0.5, 0.5]}}, "backward": {"rev-vdW-DF2_zero_point_change_to_the_top_eV": -0.02, "rev-vdW-DF2_prefactor_over_the_top_at_300_°C_per_s": "1.3e+12", "log10_rate_constant_per_s": {"rev-vdW-DF2": [6.0, 7.0, 7.8], "r²SCAN+rVV10": [5.4, 6.6, 7.4], "optB88-vdW": [5.5, 6.7, 7.5], "RPBE": [4.3, 5.7, 6.6], "range": [1.7, 1.3, 1.2], "range_without_RPBE": [0.6, 0.4, 0.4]}}, "from_the_gas": {"about": "Of an ideal gas that is trapped at every collision, and then either leaves or takes this step, on 15 sites a nm².", "collisions_per_site_and_s_at_10_Pa": [7200.0, 6500.0, 6000.0], "log10_chance_per_collision": {"rev-vdW-DF2": [0.0, 0.0, -0.2], "r²SCAN+rVV10": [0.0, 0.0, 0.0], "optB88-vdW": [0.0, 0.0, -0.2], "RPBE": [-8.5, -7.8, -7.2], "range": [8.5, 7.8, 7.2], "range_without_RPBE": [0.0, 0.0, 0.2]}}}, "in_rev-vdW-DF2": {"apart": {"Al(C2H5)Cl2*": "Al to 1 Al and 1 Cu; Cl to 1 Al (×2)", "AlCl2*": "Al to 1 Al and 1 Cu; Cl to 1 Al", "C2H5*": "C to 1 Al"}, "along_the_path": {"before": {"eV_against_the_top_on_the_structures_mesh": -0.6, "parting_Al1–C2_Å": 1.97, "bonded": "Al to 1 Al and 1 Cu; Cl to 1 Al"}, "top": {"eV_against_the_top_on_the_structures_mesh": 0.0, "parting_Al1–C2_Å": 2.2, "bonded": "Al to 1 Al and 1 Cu; C to 1 Al; Cl to 1 Al"}, "after": {"eV_against_the_top_on_the_structures_mesh": -0.55, "parting_Al1–C2_Å": 4.78, "bonded": "Al to 1 Al and 1 Cu; C to 1 Al"}}, "at_the_top": {"bonds_to_the_slab_Å": {"Al1–Cu(s)": [2.4], "Al1–Al(s)": [3.05], "C2–Al(s)": [2.22], "Cl10–Al(s)": [2.48]}, "own_bonds_Å": {"Al1–C2": 2.2, "C2–C5": 1.52, "Al1–Cl9": 2.13, "Al1–Cl10": 2.3}, "bader_charge_e": -0.37, "bader_charges_e": {"Al1": 2.06, "C2": -0.86, "C5": 0.04, "Cl9": -0.82, "Cl10": -0.85}, "work_function_eV": {"clean": 4.6, "with_it": 4.78}, "d_band_centre_of_the_bonded_atoms_when_clean_eV": -3.3, "largest_move_of_a_slab_atom_Å": 0.18, "wavenumbers_cm-1": "358i 42 52 68 76 96 114 122 140 170 177 252 287 334 490 598 788 926 987 1066 1129 1305 1375 1423 1457 2807 2931 2986 3003 3024", "structure_Å": "Al1 0.00 0.00 1.86; C2 -2.06 -0.77 1.73; H3 -1.90 -0.08 0.88; H4 -1.59 -1.76 1.71; C5 -2.87 -0.32 2.94; H6 -3.40 0.61 2.71; H7 -2.24 -0.14 3.83; H8 -3.62 -1.07 3.22; Cl9 0.93 -1.02 3.48; Cl10 -0.43 2.15 2.53; Cu(s) 0.98 0.34 -0.32; Al(s) -0.41 2.44 0.07; Al(s) -3.35 -1.34 0.02"}}, "notes": ["No barrier was sought between the gas and its adsorbed state."], "run_times": ["a search for a fragment's poses with the learned potential PET-MAD (82 atoms): 543 s on 16 vCPUs (AMD EPYC).", "a search for a step's saddles with the learned potential PET-MAD (82 atoms): 855 s on 16 vCPUs (AMD EPYC).", "rev-vdW-DF2 search for a saddle and its ends in our DFT code, with the learned potential PET-MAD choosing the steps, 2 runs (82 atoms): 180 to 1,004 s each on 16 vCPUs (AMD EPYC).", "rev-vdW-DF2 relaxation of a slab in our DFT code (72 atoms): 53 s on 16 vCPUs (Intel Xeon).", "rev-vdW-DF2 single point on a slab in our DFT code, with a search for lower electronic states, 3 runs (72 to 82 atoms): 18 to 295 s each on 16 vCPUs (AMD EPYC, Intel Xeon).", "r²SCAN+rVV10 single point on a slab in our DFT code, with a search for lower electronic states, 2 runs (72 to 82 atoms): 261 to 322 s each on 16 vCPUs (Intel Xeon).", "optB88-vdW single point on a slab in our DFT code, with a search for lower electronic states, 2 runs (72 to 82 atoms): 32 to 61 s each on 16 vCPUs (AMD EPYC, Intel Xeon).", "RPBE single point on a slab in our DFT code, with a search for lower electronic states, 2 runs (72 to 82 atoms): 27 to 44 s each on 16 vCPUs (AMD EPYC).", "searches for saddles and their ends with a learned potential, and not DFT (82 atoms): 18 s on one shared H100.", "rev-vdW-DF2 force constants of an adsorbate by finite differences in our DFT code, 2 runs (82 atoms): 378 to 400 s each on 16 vCPUs (AMD EPYC)."]}